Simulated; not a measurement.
{"formula": "Ba3Si2B6O16", "space_group": "P-1", "property": "vacancy", "of": {"defect": "B vacancy", "site": ["B", "2i", 0.469, 0.3047, 0.9755], "charge": 0}, "method": {"name": "r²SCAN supercell, relaxed in a fixed cell", "program": "dft", "known_error": "In 25 pure metals the vacancy's energy was 0.3 eV from the measured one on average and up to 1.1 eV off, and five vacancies other than O's in compounds with a gap were 0.2 to 1.1 eV too low; no alloy or metallic compound was checked, and of magnetic compounds only two oxides, whose O vacancies were 0.3 and 0.9 eV too high."}, "notes": ["It is in a supercell of 108 atoms that repeats every 10.6 Å.", "In the compound the chemical potential of B is at most its element's, and wherever it is lower, the vacancy costs less by as much.", "Only the neutral defect was calculated, though in a crystal with a gap a charged one may cost less.", "An element's sites are numbered in the order in which the structure lists them.", "The remaining notes are on the crystal's structure and ground state.", "The gap in r²SCAN is typically 20 to 30% too narrow, by our tests."], "caution": "Some of these results are doubtful; see the notes after them.", "structure": {"cell": {"a": 5.032, "b": 7.572, "c": 8.547, "alpha": 77.17, "beta": 77.73, "gamma": 87.36}, "sites": [["Ba", "1a", 0, 0, 0], ["Ba", "2i", 0.1211, 0.5798, 0.7341], ["Si", "2i", 0.2589, 0.1738, 0.5595], ["B", "2i", 0.3167, 0.7597, 0.296], ["B", "2i", 0.469, 0.3047, 0.9755], ["B", "2i", 0.4787, 0.0916, 0.253], ["O", "2i", 0.0287, 0.7267, 0.3888], ["O", "2i", 0.2003, 0.3242, 0.9943], ["O", "2i", 0.2786, 0.972, 0.6724], ["O", "2i", 0.2847, 0.1783, 0.3665], ["O", "2i", 0.3551, 0.6391, 0.1784], ["O", "2i", 0.3655, 0.9451, 0.2048], ["O", "2i", 0.4041, 0.7715, 0.8954], ["O", "2i", 0.4987, 0.7057, 0.4147]], "relaxed_in": "r²SCAN", "starting_structure": "a measured one from the Crystallography Open Database"}, "values": {"formation_energy_with_its_atom_put_in_its_element_eV": 8.8, "the_same_with_no_atom_moved_eV": 10.87, "element_as": "α-rhombohedral B (space group R-3m)", "change_of_net_moment_muB": 1.0}, "ground_state": {"method": "r²SCAN", "program": "dft", "energy_above_hull_meV_per_atom": 0, "magnetic_order": "none"}, "notes_on_the_results": {"notes": ["Of the sites that DFT relaxed, the cheapest is B2.", "Relaxing moves the nearest atoms: 3 O by between 0.48 Å inwards and 0.11 Å outwards. That counts only the distance from the site, and the whole move is up to 0.97 Å. The distances that shorten by 0.4 Å or more, to under 3.6 Å, are 1 O–O from 2.39 to 1.37 Å, 1 B–O from 3.23 to 2.41 Å, 1 O–O from 3.37 to 2.72 Å, 1 O–O from 3.55 to 2.99 Å and 1 O–O from 4.58 to 3.56 Å.", "The crystal's gap in r²SCAN is 6.25 eV, and the vacancy leaves 4.0 electrons in it, about 0.5 eV above the valence band, and 1.0 empty states in it, about 2.2 eV above the valence band, and 1.0 empty states in it, about 5.9 eV above the valence band. Further empty levels lie down to about 0.2 eV under the conduction band, and further filled levels lie up to about 0.2 eV above the valence band.", "Many real oxides, nitrides and halides trap a hole on one or two anions beside a cation's vacancy, and a functional without exact exchange tends to spread it. So such a vacancy's empty levels may lie much deeper in the gap, and nothing here shows that it is a shallow acceptor.", "A learned potential (PET-OMat) gave DFT its first guesses. It also pushed the atoms around this vacancy to look for other minima, and the lowest that it reached in that way led DFT to a higher form. Six further starting structures for DFT, on one of the sites, had a new bond between two of the vacancy's anions, or one anion moved into the empty site. One of the first kind gave the lowest form. Such a starting structure might lower another site too. Also relaxed: B2 from a pushed guess, 0.10 eV higher (its largest move is O's 0.84 Å, its shortest new contact is O–O at 1.39 Å and its highest filled level lies about 0.8 eV above the valence band); B2 from a starting structure with an anion in the empty site, 0.63 eV higher (its largest move is O's 1.72 Å, its shortest new contact is O–O at 1.32 Å and its highest filled level lies about 1.2 eV above the valence band); B1 from a pushed guess, 1.34 eV higher (its largest move is O's 0.66 Å and its shortest new contact is O–O at 1.48 Å); B3 from the undistorted crystal, 1.62 eV higher; B3 from a pushed guess, 1.71 eV higher; B2 from a starting structure with bonded anions, 1.92 eV higher."]}, "run_times": {"this_property": ["The learned potential PET-OMat, relaxations of a supercell with a vacancy (107 atoms, 3 defect positions): 4.5 min on 16 vCPUs (AMD EPYC).", "r²SCAN relaxation in a fixed cell, 25 runs (8 k-points): from 40 s (108 atoms, 5 steps) to 2.8 min (107 atoms, spin-polarised, 13 steps) on 16 vCPUs (AMD EPYC), summing to 39 min.", "r²SCAN single point, 31 runs: from 13 s (27 atoms, 72 k-points) to 2.0 min (107 atoms, 8 k-points, spin-polarised) on 16 vCPUs (AMD EPYC), summing to 30 min.", "r²SCAN single point (27 atoms, 32 k-points): 18 s on 4 vCPUs (AMD EPYC).", "Together these used 20 vCPU-hours.", "Its runs, timed or not, include those on the perfect crystal, but not any shared ones behind its element's energy."]}}